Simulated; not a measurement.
{"formula": "C5H4Cl2Cu3N3", "space_group": "P2_1/m", "property": "effective masses", "method": {"name": "r²SCAN+rVV10 without spin–orbit coupling or phonons, as the bare bands' conductivity masses, averaged over each edge's carriers at 300 K", "program": "The DFT code and BoltzTraP2 26.3.1"}, "notes": ["A carrier's mass is the harmonic mean over directions.", "The distance to the next band is the least at one k-point, among the states within 0.1 eV of the edge.", "Coordinates of k are in the reciprocal axes of the conventional cell.", "The remaining notes are on the crystal's structure and ground state.", "r²SCAN binds monovalent Cu in halides too weakly against divalent Cu and the metal, by 0.3 to 0.5 eV for each Cu atom in our tests against measurement. So it makes the real CuCl, CuBr and CuI unstable, and halides with less Cu too stable.", "r²SCAN+rVV10 puts Cu's and Ag's filled d levels too high, so such a compound's gap is typically 0.6 to 1.1 eV too narrow, and can close."], "caution": "Some of these results are doubtful; see the notes after them.", "structure": {"cell": {"a": 3.521, "b": 16.795, "c": 6.963, "beta": 90.99}, "sites": [["Cu", "2e", 0.108, 0.25, 0.372], ["Cu", "4f", 0.4373, 0.1767, 0.758], ["C", "2e", 0.3449, 0.25, 0.9609], ["C", "4f", 0.3812, 0.0024, 0.8171], ["C", "4f", 0.4187, 0.5693, 0.9138], ["N", "2e", 0.2825, 0.25, 0.1271], ["N", "4f", 0.4615, 0.072, 0.9027], ["H", "4f", 0.2836, 0.0042, 0.6686], ["H", "4f", 0.355, 0.6254, 0.8435], ["Cl", "4f", 0.0923, 0.6422, 0.4621]], "relaxed_in": "r²SCAN+rVV10", "starting_structure": "a measured one from the Crystallography Open Database"}, "values": {"electron_mass_mₑ": 3.2, "electron_masses_by_direction_mₑ": {"at 27° from [10−1]": 1.8, "at 9° from [101]": 3.5, "along b": 12}, "electron_density_of_states_mass_mₑ": 3.2, "effective_density_of_conduction_states_at_300_K_per_cm3": 1.5e+20, "conduction_bottom_at": "zone-boundary point k = (0.5, 0, −0.5)", "distance_to_the_next_conduction_band_eV": 0.0, "hole_mass_mₑ": 12, "hole_masses_by_direction_mₑ": {"at 14° from c": 6.2, "along b": 15, "at 14° from the normal to the bc plane": 49}, "hole_density_of_states_mass_mₑ": 13, "effective_density_of_valence_states_at_300_K_per_cm3": 1.2e+21, "valence_top_at": "zone-boundary point k = (0.5, 0, −0.5)", "distance_to_the_next_valence_band_eV": 0.0}, "ground_state": {"method": "r²SCAN+rVV10", "program": "dft", "energy_above_hull_meV_per_atom": 220, "magnetic_order": "none"}, "notes_on_the_results": {"notes": ["The gap of these bands, 0.90 eV, is well under HSE06's with spin–orbit coupling, 2.11, so their edges may be other states than the real ones, or have other shapes.", "The remaining notes are on the crystal's structure and ground state.", "Its volume ends 5% smaller than in the measured structure from which it began."], "on_the_method": {"known_error": "We have no test on bands as narrow as its electrons' and holes', whose masses depend strongly on the functional, and whose real carriers often hop as small polarons."}}, "run_times": {"this_property": ["r²SCAN+rVV10 single point with band energies, 5 runs (34 atoms, 72 k-points): from 25 s (bands at 62 k-points) to 1.8 min (bands at 320 k-points) on 16 vCPUs (AMD EPYC), summing to 4.1 min.", "BoltzTraP2, band interpolation and Boltzmann transport (34 atoms, 8 bands, 355 irreducible k-points): 8 s on 4 vCPUs (AMD EPYC).", "Together these used 66 vCPU-minutes."]}}